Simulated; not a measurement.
{"formula": "Hf2Ti3Fe2", "space_group": "C2/m", "property": "Bader charges", "method": {"name": "r²SCAN, with Bader's analysis of the density", "program": "our DFT code", "known_error": "In our tests on over 100 crystals, our DFT code's and VASP's mean charges of an element differed by 0.01 e in the median, and by about 0.3 e at most, in perchlorates, where our DFT code's match a calculation with all the electrons."}, "notes": ["A Bader charge is not an oxidation state: in a salt it's usually smaller, and in an alloy it also counts how the atoms share the space.", "Our own script averages the atoms' charges, and gives any maximum of the density on a bond between two like atoms of a non-metal or metalloid to those atoms.", "Electrons between the atoms, as in an electride, count as an atom's unless the density has a maximum there.", "The values leave out spin–orbit coupling.", "The remaining notes are on the crystal's structure and ground state.", "r²SCAN puts the magnetic metals Cr, Fe and Co too low in energy beside many of their compounds, so one that has been made can seem unstable, most of all where that element is among its competing phases.", "r²SCAN can give a metal moments that are too large, or that the real one lacks, and can choose the wrong order."], "structure": {"cell": {"a": 10.562, "b": 3.141, "c": 7.737, "beta": 114.92}, "sites": [["Hf", "4i", 0.3504, 0, 0.1937], ["Ti", "2a", 0, 0, 0], ["Ti", "4i", 0.1207, 0, 0.4388], ["Fe", "4i", 0.3336, 0, 0.7668]], "relaxed_in": "r²SCAN", "starting_structure": "a calculated one from the Alexandria database"}, "values": {"mean_charges_e": {"Hf": 0.67, "Ti": 0.9, "Fe": -2.03}, "mean_basin_volumes_Å3": {"Hf": 18.7, "Ti": 12.7, "Fe": 20.5}}, "ground_state": {"method": "r²SCAN", "program": "our DFT code", "energy_above_hull_meV_per_atom": 99, "magnetic_order": "antiferromagnetic"}, "run_times": {"this_property": ["Our DFT code, r²SCAN single point with Bader charges (14 atoms, 480 k-points, spin-polarised): 2.2 min on 16 vCPUs (AMD EPYC)."]}}